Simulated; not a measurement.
{"formula": "Y3Mg3CuAgAu", "space_group": "P-6", "property": "relaxed structure and formation energy", "method": {"name": "r²SCAN", "program": "our DFT code", "known_error": "On alloys and other crystals with few anions or none in our tests, it missed measured formation enthalpies by 0.05 eV per atom and volumes by 1.5% on average. Its competing phases and elements may have used any of our builds. Put on one zero, their energies agreed within 0.13 meV per atom in nine of ten, but about one magnetic run in fifty ended in another state."}, "notes": ["A learned potential took the relaxation's first steps, and DFT finished it. No distortion of lower symmetry was looked for, except any that an order of spins or orbitals brings, so the crystal may be unstable against one.", "The values with spin–orbit coupling rest on a further run, with no atom moved. All the others leave it out. In our tests on six compounds, our DFT code and VASP differed by 0.01 eV per atom on average in the coupling's effect on the formation energy.", "The hull is built from a list of measured and predicted phases of these elements, in the same method. Most of those were relaxed by a learned potential and then loosely by DFT, which in a few left the potential's cell as it was.", "In our tests the cohesive energies of 22 transition metals missed by 0.4 eV per atom on average, and a compound carries its elements' errors in proportion.", "The states at the Fermi level are averaged over about 0.1 eV.", "Our list of phases has no other structure of this formula, so none was compared."], "values": {"formation_energy_eV_per_atom": -0.415, "energy_above_hull_meV_per_atom": 0, "cohesive_energy_eV_per_atom": 3.49, "band_gap_eV": 0.0, "states_at_fermi_level_per_eV_per_atom": 0.72, "unenhanced_sommerfeld_coefficient_mJ_per_K2_per_mol_of_atoms": 1.69, "density_g_per_cm3": 5.8, "volume_Å3_per_atom": 22.51, "magnetic_order": "none", "formation_energy_with_spin_orbit_eV_per_atom": -0.428, "band_gap_with_spin_orbit_eV": 0.0, "states_at_fermi_level_with_spin_orbit_per_eV_per_atom": 0.71, "dimensions_of_bonding": 3, "is_polar": false, "nearest_neighbours_Å": {"Mg–Cu": 2.72, "Mg–Au": 2.95, "Mg–Ag": 2.96, "Y–Au": 3.03}, "neighbours": {"Y": "2 Au at 3.03 Å, 2 Ag at 3.10 Å, 1 Cu at 3.10 Å and 6 Mg (4 at 3.36 and 2 at 3.40 Å)", "Mg": "2 Cu at 2.72 Å, 1 Au at 2.95 Å, 1 Ag at 2.96 Å, 2 Mg at 3.13 Å and 6 Y (4 at 3.36 and 2 at 3.40 Å)", "Cu": "6 Mg at 2.72 Å and 3 Y at 3.10 Å", "Ag": "3 Mg at 2.96 Å and 6 Y at 3.10 Å", "Au": "3 Mg at 2.95 Å and 6 Y at 3.03 Å"}, "shortest_distances_of_other_pairs_Å": {"Y–Y": 3.9}, "lowest_mixture_of_other_formulas": [{"formula": "Y3Mg3CuAu2", "space_group": "P-62m", "share_of_atoms": 0.5, "formation_energy_eV_per_atom": -0.569, "structure_is_from": "OQMD"}, {"formula": "YMgAg", "space_group": "P-62m", "share_of_atoms": 0.333, "formation_energy_eV_per_atom": -0.284, "structure_is_from": "the Materials Project"}, {"formula": "Y2MgCu2", "space_group": "P4/mbm", "share_of_atoms": 0.106, "formation_energy_eV_per_atom": -0.232, "structure_is_from": "the Materials Project"}, {"formula": "Y5Mg13Cu5", "space_group": "Cmcm", "share_of_atoms": 0.061, "formation_energy_eV_per_atom": -0.157, "structure_is_from": "the Materials Project"}], "energy_above_that_mixture_meV_per_atom": -2}, "structure": {"cell": {"a": 7.587, "c": 4.063}, "sites": [["Y", "3j", 0.4126, 0.007, 0], ["Mg", "3k", 0.2383, 0.2378, 0.5], ["Cu", "1a", 0, 0, 0], ["Ag", "1d", "1/3", "2/3", 0.5], ["Au", "1f", "2/3", "1/3", 0.5]], "relaxed_in": "r²SCAN", "before_relaxation": {"source": "a calculated one from the Open Quantum Materials Database", "space_group": "P-6", "cell": {"a": 7.573, "c": 4.098}, "sites": [["Y", "3j", 0.4109, 0.0061, 0], ["Mg", "3k", 0.2402, 0.2385, 0.5], ["Cu", "1a", 0, 0, 0], ["Ag", "1d", "1/3", "2/3", 0.5], ["Au", "1f", "2/3", "1/3", 0.5]]}}, "notes_on_the_results": {"notes": ["The formation energy is relative to hcp Y (ferromagnetic in r²SCAN, unlike the real metal; the moments lower that metal by about 40 meV per Y atom), hcp Mg, fcc Cu, fcc Ag and fcc Au.", "No lower state came from starting with parallel or opposed spins."]}, "run_times": {"relaxation_and_ground_state": ["The learned potential PET-MAD, first guess at the structure, which DFT may not use (9 atoms): 9 s on 4 vCPUs (AMD EPYC).", "Our DFT code, r²SCAN single point, 8 runs (9 atoms): from 10 s (250 k-points, light settings) to 28 s (225 k-points, spin-polarised, light settings) on 4 vCPUs (AMD EPYC), summing to 2.7 min.", "Our DFT code, r²SCAN single point, 5 runs (spin-polarised, light settings): from 16 s (9 atoms, 225 k-points) to 44 s (18 atoms, 162 k-points) on 16 vCPUs (AMD EPYC), summing to 2.4 min.", "Our DFT code, r²SCAN relaxation (9 atoms, 250 k-points, 6 steps): 12 s on 16 vCPUs (AMD EPYC).", "Our DFT code, r²SCAN single point with band energies (9 atoms, 270 k-points, bands at 142 k-points): 14 s on 16 vCPUs (AMD EPYC).", "Our DFT code, r²SCAN single point with density of states (9 atoms, 112 k-points, 896-point k-mesh for the density of states): 32 s on 4 vCPUs (AMD EPYC).", "Our DFT code, r²SCAN+SOC single point with density of states (9 atoms, 112 k-points, 896-point k-mesh for the density of states): 22 s on 16 vCPUs (AMD EPYC).", "Together these used 65 vCPU-minutes."]}}